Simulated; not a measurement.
{"formula": "Sr8Ca", "space_group": "I4/mmm", "property": "orbital make-up of the electronic states", "method": {"name": "r²SCAN, with Löwdin's projections of the states", "program": "our DFT code", "known_error": "In our tests on 61 crystals, our DFT code and VASP agreed within 0.05 eV on a centre and 1 point on a share nine times in ten, but another choice of orbitals often changes a share by 10 to 60% of itself, and typically moves a centre by 0.1 eV, or by 0.3 for an early metal's d and 0.7 for a metal's p."}, "notes": ["Our DFT code projects the states on free atoms' orbitals, made orthogonal by Löwdin's method, and our own script averages over energy, so counts and shares are approximate."], "caution": "Some of these results are doubtful; see the notes after them.", "values": {"shares_at_the_fermi_level_percent": null}, "structure": {"cell": {"a": 12.878, "c": 6.01}, "sites": [["Sr", "8h", 0.336, 0.336, 0], ["Sr", "8i", 0.3305, 0, 0], ["Ca", "2a", 0, 0, 0]], "relaxed_in": "r²SCAN", "starting_structure": "a calculated one from the Alexandria database"}, "ground_state": {"method": "r²SCAN", "program": "our DFT code", "energy_above_hull_meV_per_atom": 10, "magnetic_order": "ferromagnetic", "kind_of_order_is_decided_in_this_method": false}, "notes_on_the_results": {"notes": ["This analysis names no shell of its elements.", "A run for this analysis departs from the ground state's: a moment differs by 0.27 μB. So one of the two isn't converged, or they are in different states. For that reason its figures, which follow, don't count as the crystal's values. States at the Fermi level, per eV and per atom of each element: Sr 4d 0.584 and Ca 3d 0.364. So the states there are 71% Sr 4d, 5% Ca 3d and 24% in other orbitals. The d shells of Sr and Ca are wide enough to take in part of their neighbours' states, so their shares can be too high. All the states, of both spins, per eV and atom: 0.736 at the Fermi level. Below it they average 0.710 over 0.3 eV and 0.828 over 1.5 eV, and above it 1.268 and 1.825. Within 1.5 eV of the Fermi level, and averaged over about 0.1 eV, that density is highest (2.27) at +0.40 eV. It is lowest (0.63) at the lower end of that range.", "The remaining notes are on the crystal's structure and ground state.", "The magnetic order is undecided, since a rougher run with opposed spins, which are slight within the atomic spheres, ended near or below parallel spins and wasn't followed up. DFT often gives a metal weak moments that the real one lacks, so this one's may not be real."]}, "run_times": {"this_property": ["Our DFT code, r²SCAN single point with density of states, 3 runs (9 atoms, 12×12×12 k-mesh for the density of states, spin-polarised): from 2.3 min (7×7×7 k-mesh) to 14 min (10×10×10 k-mesh) on 16 vCPUs (AMD EPYC), summing to 19 min."]}}